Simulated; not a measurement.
{"formula": "ZrSe3", "space_group": "Cmcm", "property": "surface energy and band edges", "of": {"face": "(1 3 0)", "termination": "Se, with Se (out of ZrSe) at 1.79 Å, Zr (out of ZrSe) at 1.95 Å, Se at 3.24 Å and Se at 4.14 Å beneath it as cut"}, "method": {"name": "r²SCAN+rVV10 on a slab, with HSE06 for the band edges that are marked so", "program": "dft", "known_error": "In our tests on ten faces, ionisation energies were on average 0.4 eV off in HSE06 and 0.8 in r²SCAN, and up to 1.1 and 1.7 too low (MgO), and seven faces' affinities 0.3 and 0.4 eV off on average, and up to 0.9 and 1.2; the surface energy is untested."}, "notes": ["Layers, chains or molecules can stay where the learned potential left them, with forces under the limit, so the outer atoms' moves are unsure.", "The cut isn't flat, but goes round some atoms.", "The cut breaks 4.2 Zr–Se (2.88 Å) bonds per nm², for the two new faces together.", "The slab is bare and stoichiometric. A learned potential (PET-OMat) chose its cut and starting positions, from which r²SCAN+rVV10 relaxed it, with its middle held. A reconstruction may have been missed."], "caution": "The crystal's structure or ground state is in some doubt; see the notes after the results.", "values": {"surface_energy_J_per_m2": 0.37, "ionisation_energy_eV": 5.33, "electron_affinity_eV": 4.77, "ionisation_energy_hse06_eV": 5.52, "electron_affinity_hse06_eV": 4.52, "gap_at_face_eV": 0.56, "tensile_surface_stress_averaged_over_directions_N_per_m": 0.3, "outer_atoms_move_out_from_slab_middle_A": {"Se": -0.14}}, "structure": {"cell": {"a": 5.436, "b": 19.131, "c": 3.763}, "sites": [["Zr", "4c", 0, 0.173, 0.25], ["Se", "4c", 0, 0.7232, 0.25], ["Se", "8g", 0.2162, 0.9121, 0.25]], "relaxed_in": "r²SCAN+rVV10", "starting_structure": "a calculated one from the Alexandria database", "slab": {"atoms": 40, "thickness_A": 20.7, "surface_cell": {"a": 3.76, "b": 12.57, "gamma": 90.0}}}, "ground_state": {"method": "r²SCAN+rVV10", "program": "dft", "energy_above_hull_meV_per_atom": 6, "magnetic_order": "none"}, "notes_on_the_results": {"notes": ["Another cut of this face gives 0.33 J/m².", "The remaining notes are on the crystal's structure and ground state.", "The crystal lies 6 meV per atom above another structure of this formula, a measured one (COD 1538873) in space group P2_1/m.", "At its size, the gap in r²SCAN+rVV10 is typically 20 to 40% too narrow, by our tests, and can be under half the real one."]}, "run_times": {"this_property": ["The learned potential PET-OMat, first guess at the structure, which DFT may not use (8 atoms): 10 s on 4 vCPUs (AMD EPYC).", "The learned potential PET-OMat, screening and relaxations of candidate slabs, 3 runs (at most 128 atoms): from 36 s (1 face) to 4.5 min (13 faces) on 16 vCPUs (AMD EPYC), summing to 6.3 min.", "r²SCAN+rVV10 relaxation in a fixed cell, 10 runs (cell with vacuum): from 7 s (16 atoms, 30 k-points, 4 steps) to 88 s (40 atoms, 12 k-points, 6 steps) on 16 vCPUs, summing to 7.5 min.", "r²SCAN+rVV10 single point, 7 runs: from 15 s (16 atoms, 15 k-points, cell with vacuum) to 51 s (24 atoms, 10 k-points, cell with vacuum) on 4 vCPUs (Intel Xeon), summing to 3.4 min.", "r²SCAN+rVV10 single point, 11 runs (cell with vacuum): from 18 s (24 atoms, 10 k-points) to 74 s (40 atoms, 24 k-points) on 16 vCPUs, summing to 5.2 min.", "r²SCAN+rVV10 single point with band energies, 5 runs (cell with vacuum): from 15 s (24 atoms, 48 k-points, bands at 33 k-points) to 2.1 min (40 atoms, 24 k-points, bands at 21 k-points) on 16 vCPUs, summing to 5.2 min.", "r²SCAN+rVV10 single point with band energies, 2 runs (8 atoms, bands at 1 k-point): 11 s (105 k-points) and 11 s (96 k-points) on 4 vCPUs (Intel Xeon).", "HSE06 single point with band energies (8 atoms, 105 k-points, bands at 4 k-points): 33 s on 16 vCPUs (AMD EPYC).", "HSE06 single point, 5 runs (cell with vacuum): from 36 s (16 atoms, 15 k-points) to 1.7 min (24 atoms, 10 k-points) on 16 vCPUs, summing to 5.3 min.", "Together these used 8.3 vCPU-hours.", "These runs were for 5 cuts of its faces together."]}}